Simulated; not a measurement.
{"formula": "Y2MgPd3Al4", "space_group": "P-4m2", "property": "plasma frequency and Fermi velocity", "method": {"name": "r²SCAN", "program": "The DFT code and BoltzTraP2 26.3.1", "known_error": "In our tests on 28 metals, its plasma frequencies missed the measured ones by 13% in the median and were mostly too high, most of all in the magnets Fe and FeSn, at 1.7 and 2.6 times the measured."}, "notes": ["BoltzTraP2 interpolated the bands from 693 irreducible k-points. The sums over the Fermi surface are at 300 K, without spin–orbit coupling. The plasma frequency is Drude's, unscreened. All electrons are taken to have one mean free path λ, which isn't calculated. Correlations that make electrons heavier are left out."], "structure": {"cell": {"a": 4.132, "c": 11.175}, "sites": [["Y", "2g", 0, 0.5, 0.264], ["Mg", "1a", 0, 0, 0], ["Pd", "1b", 0.5, 0.5, 0], ["Pd", "2g", 0, 0.5, 0.6296], ["Al", "1c", 0.5, 0.5, 0.5], ["Al", "1d", 0, 0, 0.5], ["Al", "2g", 0, 0.5, 0.8493]], "relaxed_in": "r²SCAN", "starting_structure": "a calculated one from the Alexandria database"}, "values": {"plasma_frequency_eV": 5.02, "rms_fermi_velocity_1e5_m_per_s": 5.31, "resistivity_times_mean_free_path_1e-16_ohm_m2": 11.1, "lowest_plasma_frequency_eV": 2.92, "highest_plasma_frequency_eV": 5.8, "resistivity_times_mean_free_path_along_best_axis_1e-16_ohm_m2": 8.33, "resistivity_times_mean_free_path_along_worst_axis_1e-16_ohm_m2": 33.0}, "ground_state": {"method": "r²SCAN", "program": "dft", "energy_above_hull_meV_per_atom": 92, "magnetic_order": "none"}, "notes_on_the_results": {"notes": ["The plasma frequency is 5.80 eV in the ab plane and 2.92 along c, with a root mean square of 5.02. On their own k-mesh, these sums have 0.65 states per eV and atom at the Fermi level.", "The resistivity times λ is 8.33 × 10⁻¹⁶ Ω m² in the ab plane and 33.0 along c, with a harmonic mean of 11.1."]}, "run_times": {"this_property": ["r²SCAN single point with band energies (10 atoms, 256 k-points, bands at 50 k-points): 15 s on 4 vCPUs (AMD EPYC).", "r²SCAN single point with band energies, 6 runs (10 atoms, 256 k-points): from 12 s (bands at 115 k-points) to 20 s (bands at 693 k-points) on 16 vCPUs (AMD EPYC), summing to 95 s.", "BoltzTraP2, band interpolation and Boltzmann transport, 4 runs (10 atoms, 9 bands): from 5 s (276 irreducible k-points) to 10 s (693 irreducible k-points) on 4 vCPUs (AMD EPYC), summing to 27 s.", "Together these used 28 vCPU-minutes."]}}